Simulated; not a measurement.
{"title": "HF breaking the Si–N back bond (to *N) of (*N)₂(*NH)SiCl, with a second HF as the proton's relay, on β-Si₃N₄(0001) with 6.0 Cl and 6.0 NH per nm²", "sort": "cleavage of a back bond", "process": "chemical etching, by neutral molecules or atoms in a vacuum, with no ions, light or solvent", "equation": "(*N)₂(*NH)SiCl + HF(g) + HF(g) → (*N)(*NH)SiClF + *NH + HF(g)", "notation": "A star marks an atom that is bound to the rest of the solid, a dot a dangling bond, and (g) one molecule or atom in the gas.", "surface": "β-Si₃N₄(0001) with 6.0 Cl and 6.0 NH per nm².", "molecules": ["HF, hydrogen fluoride"], "series": [{"series": "A molecule breaks one of a surface atom's bonds (the etchant: HF; the surface: β-Si₃N₄(0001) with 6.0 Cl and 6.0 NH per nm²; the site: 1; the bond: to *N (a back bond); the atom's end groups: Cl; the atom's bonds to the solid: 3)", "what_changes": "the proton's relay", "here": "HF"}, {"series": "A molecule breaks one of a surface atom's bonds (the etchant: HF; the proton's relay: HF; the surface: β-Si₃N₄(0001) with 6.0 Cl and 6.0 NH per nm²; the site: 1; the atom's end groups: Cl; the atom's bonds to the solid: 3; the kind of bond: one to the solid)", "what_changes": "the bond", "here": "to *N (a back bond)"}, {"series": "A molecule breaks one of a surface atom's bonds (the etchant: HF; the proton's relay: HF; the atom's end groups: Cl; the atom's bonds to the solid: 3; the kind of bond: one to the solid)", "what_changes": "the surface and its site, and where an atom has unlike bonds the one that breaks", "here": "β-Si₃N₄(0001) with 6.0 Cl and 6.0 NH per nm²; site 1; (*N)₂(*NH)SiCl; bond to *N (a back bond)"}], "method": {"slab": "The slab was cut from the bulk crystal, with five atomic planes. Its lowest layers are held at the bulk's places, and their cut bonds are capped with H. Its top was annealed with the learned potential PET-MAD-S 1.6, and r²SCAN+rVV10 then chose among several forms. For this record DFT relaxed all but the 60 held atoms of the slab's 141 (Si₄₅N₆₀H₂₇Cl₉), in a periodic cell of 13.16 by 13.16 Å at 120° (1.50 nm²) that is 27.5 Å high. The cell's sides and the held atoms' places were set beforehand, with our DFT code, another plane-wave PAW code.", "dft": "Plane-wave PAW DFT in VASP 6.6.1, with a cutoff of 500 eV, the Γ point alone, Gaussian smearing of 0.01 eV and a dipole correction. Each gas is one molecule in a box, at the same cutoff. The PAW datasets are VASP's Cl_h, F_GW_new, H_GW, N_GW_new and Si, whose projectors are applied in real space on slabs. Structures were converged on r²SCAN+rVV10's own forces, to 0.03 eV/Å unless a doubt says otherwise, by our optimiser, in which a learned potential only chooses the next point. Each energy is then a single point from a fresh start, with its total moment held at a whole number. Where a closed shell on a slab had orbitals that polarise easily, or a narrow gap, a start with opposed moments was tried too, and a triplet if that won, if the gap was narrow or, in r²SCAN+rVV10, if one atom had filled and empty levels close together. A molecule with a small gap was tried at other total moments. Other methods began from r²SCAN+rVV10's moments, and on a slab kept an open shell's total. The lowest state is given, and that search can miss a lower one. The values in HSE06-D3(BJ), rev-vdW-DF2 and RPBE are such single points on r²SCAN+rVV10's structures, and not those methods' own minima or saddles. RPBE has no dispersion term, so can put a state that dispersion binds, as it does a large adsorbed molecule, far too high. Short launches in RPBE start each run, seed its spins, and print the charges of r²SCAN+rVV10's orbitals, which they then hold still. Their energies and forces, of which VASP can warn, aren't used. HSE06's exact exchange is on VASP's coarser grid (PRECFOCK = Fast), which by an estimate puts about 1% of such cases off by 0.02 to 0.05 eV, or over 10% of a small value.", "search": "Paths were searched with the potential PET-MAD (PET-MAD-S 1.6, learned from r²SCAN without spin), with D3(BJ) added. From 2 choices of reacting atoms it relaxed 155 poses with the bonds half made, tried to climb from 7 of them to saddles, and drove the bonds from 42 other starts, and found 1 path. 3 of the lowest paths were then tried in DFT. The record gives one that runs downhill from the gas if there is one, and otherwise the lowest, preferring those without side reactions. Each saddle has a negative curvature in DFT, and was followed down on both sides. A lower path, or another reaction altogether, may exist. Any barrier between the gas and the path's start wasn't searched for in DFT. Beside those counts, a second search from 24 new starts, with another learned potential, offered DFT two further paths. The path that is given came from it. The lowest product was also sought by a second search, from new starts. Adsorbed forms were then sought again, by 234 relaxations on PET-MAD, this time also keeping those in which a proton passes to a base. DFT relaxed none of the new forms.", "clusters": "A value “on a cluster” is the slab's in HSE06-D3(BJ), plus the named method's less HSE06-D3(BJ)'s on H12ClF2N3Si3, which is cut from each structure around the reacting atoms, with H on its 9 cut bonds. A gas is its own cluster. Those runs are PySCF's, all-electron and scalar-relativistic (X2C), with density fitting and no counterpoise correction. The functionals are in x2c-TZVPPall with added diffuse functions, and the VV10 and rVV10 terms are evaluated on densities that were converged without them. CCSD(T) is on restricted Hartree–Fock orbitals in x2c-TZVPPall, with a frozen core, and without the empty natural orbitals that MP2 and HSE06 hardly fill. MP2 adds those orbitals and the step to x2c-QZVPPall with diffuse functions, without extrapolating. Whatever the cluster leaves out, such as most of a molecule's binding by dispersion, stays the hybrid's. As a test of the cut, the change from r²SCAN+rVV10 to HSE06-D3(BJ) in the reaction energy differs by 0.08 eV between cluster and slab, or 33% of that value. In six steps of deposition, ωB97M-V's values on a cluster lay a mean 0.07 eV (6%) from its values on the whole slab in our DFT code, mostly binding more, and 0.19 eV (25%) for one adsorption.", "zero_point_terms": "They are harmonic, from the vibrations of 12 atoms at and around the reacting bonds, with all the others held. DFT's are from central differences of 0.03 Å, which soften the turning of an X–H, so that a free H₂'s or HF's reads up to about 200i cm⁻¹. "}, "known_errors": ["Where 17 saddles from the same search were set against experiments, mostly for small molecules on silicon and metals, r²SCAN+rVV10's energy from the gas was off by 0.38 eV on average (70% of their mean size), and too low in 16. Against seven measured activation energies of eliminations from silanes, halodisilanes and germanes in the gas, r²SCAN+rVV10 with zero-point terms was off by 0.18 eV on average (8%), and missed our mark on the changes between like reactions (0.28 eV off, or about 100% of their mean size). On those molecules ωB97M-V (7%) and CCSD(T) (5%) met our marks. The highest step of one atom's removal didn't predict the measured activation energies of eight whole etches of Si and SiO₂, and missed our mark. Three of those, all by halogens or their atoms, had a stage for which no path to a stable product was found, and the other five were off by 0.8 eV on average (about 80%). These checks, and any counts of repeated searches, are from calculations in our DFT code, another code. The quickest 26 of 28 steps that were searched afresh in both codes had the same sort of outcome, though in one a search found only a part of the path. Their r²SCAN+rVV10 barriers and other energies differed by a mean 0.018 eV (under 2%), and by at most 0.05 eV but for two reaction energies (0.13 and 0.28 eV), whose searches probably found different products. The other 2 weren't compared.", "In a random 44 steps with a whole barrier, a harder search from another seed moved that by a mean 0.04 eV (3%), and lowered no highest saddle by over 0.05 eV, but in two it found only a barrier 0.3 or 0.5 eV (5 or 48%) higher. Of eight with a partial or stray path, it lowered one by 1.05 eV (75% of those barriers' mean). Of 11 with no barrier, it gave a saddle in one. ", "Energies are electronic ones, extrapolated to no smearing, with no zero-point, thermal or entropy terms and no spin–orbit coupling. They hold for this slab and coverage, and the slab's size wasn't varied for this case.", "A lower adsorbed form may still lie nearby. "], "doubts": ["Some of these results are doubtful; see the notes after them."], "reacting_bonds": {"mechanism_searched": "The reacting Si atom gains F, and the N atom from which it parts gains H. The proton goes by way of a second HF, which takes it and gives up one of its own.", "site_and_mechanism": "by a relay", "bonds_to_form": ["Si85–F142", "F144–H143", "N79–H145"], "bonds_to_break": ["F142–H143", "F144–H145", "Si85–N79"]}, "outcome": "One saddle was found on the path.", "values": [{"quantity": "barrier, for a later part of the step", "definition": "The energy of the saddle less that of the adsorbed complex. The path itself starts 1.32 eV above the latter, and no barrier between those two was calculated.", "eV": {"r²SCAN+rVV10": 1.97, "CCSD(T) on a cluster": 2.34, "HSE06-D3(BJ)": 2.26, "rev-vdW-DF2": 1.92, "RPBE": 2.71, "ωB97M-V on a cluster": 2.16}, "agreement": "The slab's 3 methods with dispersion span 0.34 eV, or 17% of r²SCAN+rVV10's value.", "zero_point_term_to_add_eV": {"r²SCAN+rVV10": 0.02}}, {"quantity": "saddle's energy from the gas, for a later part of the step", "definition": "The energy of the saddle less that of the reactants apart. It's negative where the saddle lies below the gas's level.", "eV": {"r²SCAN+rVV10": 1.36, "CCSD(T) on a cluster": 1.87, "HSE06-D3(BJ)": 1.74, "rev-vdW-DF2": 1.4, "RPBE": 2.57, "ωB97M-V on a cluster": 1.64}, "agreement": "The slab's 3 methods with dispersion agree on the sign, and span 0.38 eV, or 28% of r²SCAN+rVV10's value. RPBE, without dispersion, has the same sign as r²SCAN+rVV10.", "zero_point_term_to_add_eV": {"r²SCAN+rVV10": 0.14}}, {"quantity": "reverse barrier, for a part of the step", "definition": "The energy of the saddle less that of the path's end.", "eV": {"r²SCAN+rVV10": 1.38, "CCSD(T) on a cluster": 1.63, "HSE06-D3(BJ)": 1.52, "rev-vdW-DF2": 1.28, "RPBE": 2.01, "ωB97M-V on a cluster": 1.46}, "agreement": "The slab's 3 methods with dispersion span 0.24 eV, or 17% of r²SCAN+rVV10's value.", "zero_point_term_to_add_eV": {"r²SCAN+rVV10": -0.02}}, {"quantity": "adsorption energy", "definition": "The energy of the adsorbed complex less that of the reactants apart. It's negative where the gas binds, before it reacts. Only places near the reacting sites were searched.", "eV": {"r²SCAN+rVV10": -0.61, "CCSD(T) on a cluster": -0.47, "HSE06-D3(BJ)": -0.51, "rev-vdW-DF2": -0.52, "RPBE": -0.14, "ωB97M-V on a cluster": -0.51}, "agreement": "The slab's 3 methods with dispersion agree on the sign, and span 0.10 eV, or 16% of r²SCAN+rVV10's value. RPBE, without dispersion, has the same sign as r²SCAN+rVV10.", "zero_point_term_to_add_eV": {"r²SCAN+rVV10": 0.12}}, {"quantity": "reaction energy", "definition": "The energy of the products apart less that of the reactants apart. It's negative where the step releases energy. The surface after was relaxed from this path's end, and may not be in its lowest form.", "eV": {"r²SCAN+rVV10": 0.23, "CCSD(T) on a cluster": 0.44, "HSE06-D3(BJ)": 0.43, "rev-vdW-DF2": 0.33, "RPBE": 0.63, "ωB97M-V on a cluster": 0.39}, "agreement": "The slab's 3 methods with dispersion agree on the sign, and span 0.20 eV, or 87% of r²SCAN+rVV10's value. RPBE, without dispersion, has the same sign as r²SCAN+rVV10.", "zero_point_term_to_add_eV": {"r²SCAN+rVV10": 0.11}}, {"quantity": "reaction energy to the lowest product found", "definition": "The same equation's energy, to the lowest product of a separate search over sites and conformers, which a learned potential proposed and DFT relaxed. No path to that product was calculated. This case's series take this value. Its route or site: by a relay. In it N79 is bonded to H145, Si43 and Si67; Si85 is bonded to F142, N99, N94 and Cl133; F142 is bonded to Si85; H145 is bonded to N79.", "eV": {"r²SCAN+rVV10": -0.1, "HSE06-D3(BJ)": 0.14, "rev-vdW-DF2": 0.03, "RPBE": 0.28}, "agreement": "The slab's 3 methods with dispersion disagree on the sign, and span 0.24 eV. RPBE, without dispersion, has the opposite sign to r²SCAN+rVV10."}, {"quantity": "reaction energy before anything leaves", "definition": "The energy of the path's end less that of the reactants apart.", "eV": {"r²SCAN+rVV10": -0.01, "CCSD(T) on a cluster": 0.24, "HSE06-D3(BJ)": 0.22, "rev-vdW-DF2": 0.12, "RPBE": 0.57, "ωB97M-V on a cluster": 0.18}, "agreement": "The slab's 3 methods with dispersion lie on both sides of zero, and span 0.23 eV.", "zero_point_term_to_add_eV": {"r²SCAN+rVV10": 0.16}}, {"quantity": "desorption energy of what leaves", "definition": "The energy of the products apart less that of the path's end. It includes the surface's relaxation afterwards, and no barrier to it was searched for. In r²SCAN+rVV10 its surface after the step lies 0.33 eV above the lowest product found, so a better way to the gas may need up to that much less.", "eV": {"r²SCAN+rVV10": 0.24, "CCSD(T) on a cluster": 0.19, "HSE06-D3(BJ)": 0.21, "rev-vdW-DF2": 0.21, "RPBE": 0.07, "ωB97M-V on a cluster": 0.21}, "agreement": "The slab's 3 methods with dispersion agree on the sign, and span 0.03 eV, or 12% of r²SCAN+rVV10's value. RPBE, without dispersion, has the same sign as r²SCAN+rVV10.", "zero_point_term_to_add_eV": {"r²SCAN+rVV10": -0.05}}], "notes": ["No rate is given, since the barrier or the vibrations that were calculated don't support one."], "states": {"about": "All of these are r²SCAN+rVV10's, unless a key names another method. An atom's number is its place in the cell, and a bonded neighbour is any atom within about 1.3 times the sum of the covalent radii, which at a saddle can be a mere contact. Energies count from the surface before the step, with any arriving gas far away. An imaginary wavenumber is from DFT's curvature along a direction that the optimiser's model gave, so its size is roughly a lower limit. Stiff vibrations are the harmonic ones above 1300 cm⁻¹, of the atoms around the reacting bonds alone. A slab's gap and edges are those of the whole thin slab at its k-points, surface states and underside included, so they aren't the material's own. Where a molecule has no bound empty level, its LUMO is a state of its box. The dipole is the whole cell's, and is positive where its positive end is on top. Bader's charges are from VASP's smooth valence density, in basins that critic2 found, and in tests lay up to 0.23 e from those of our DFT code (about 6% of Si's, and 10% of H's). ", "in_order": [{"state": "the surface before the step", "is": "a minimum", "lengths_Å": {"Si85–N79": 1.73}, "stiff_vibrations_per_cm": [3522], "bonded_neighbours_Å": {"N79": "Si85 1.73, Si67 1.73, Si43 1.73", "Si85": "N99 1.69, N94 1.71, N79 1.73, Cl133 2.07"}, "bader_charges_e": {"N79": -2.32, "Si85": 3.06}, "gap_eV": {"r²SCAN+rVV10": 4.57, "HSE06-D3(BJ)": 4.97}, "band_edges_from_the_vacuum_eV": {"r²SCAN+rVV10": {"highest_filled": -6.42, "lowest_empty": -1.85}, "HSE06-D3(BJ)": {"highest_filled": -7.07, "lowest_empty": -2.1}}, "dipole_e_Å": -1.08}, {"state": "the first arriving gas", "is": "a molecule of HF", "lengths_Å": {"F142–H143": 0.92}, "stiff_vibrations_per_cm": [4055], "bonded_neighbours_Å": {"F142": "H143 0.92", "H143": "F142 0.92"}, "bader_charges_e": {"F142": -0.77, "H143": 0.77}, "homo_lumo_gap_eV": {"r²SCAN+rVV10": 9.72, "HSE06-D3(BJ)": 10.73}}, {"state": "the second arriving gas", "is": "a molecule of HF", "lengths_Å": {"F144–H145": 0.92}, "stiff_vibrations_per_cm": [4055], "bonded_neighbours_Å": {"F144": "H145 0.92", "H145": "F144 0.92"}, "bader_charges_e": {"F144": -0.77, "H145": 0.77}, "homo_lumo_gap_eV": {"r²SCAN+rVV10": 9.72, "HSE06-D3(BJ)": 10.73}}, {"state": "the adsorbed complex", "is": "a minimum off the path, the lowest that was found with the gas whole, which may lie at another site", "energy_eV": -0.61, "lengths_Å": {"F144–H143": 1.74, "F142–H143": 0.94, "F144–H145": 0.94, "H145–Cl136": 2.3, "F142–Cl139": 3.13}, "stiff_vibrations_per_cm": [3489, 3716, 3786], "bonded_neighbours_Å": {"Cl136": "Si88 2.09", "Cl139": "Si91 2.05", "F142": "H143 0.94", "H143": "F142 0.94", "F144": "H145 0.94", "H145": "F144 0.94"}, "bader_charges_e": {"Cl136": -0.76, "Cl139": -0.75, "F142": -0.82, "H143": 0.79, "F144": -0.78, "H145": 0.76, "sum over the atoms from the gas": -0.04}, "gap_eV": {"r²SCAN+rVV10": 4.59, "HSE06-D3(BJ)": 4.99}, "dipole_e_Å": -1.35}, {"state": "the path's start", "is": "a minimum", "energy_eV": 0.71, "lengths_Å": {"Si85–F142": 3.55, "F144–H143": 2.92, "N79–H145": 1.04, "F142–H143": 0.93, "F144–H145": 2.18, "Si85–N79": 1.93}, "other_bonds_since_the_reactants": "Si85–F144 formed"}, {"state": "the saddle", "is": "a saddle", "energy_eV": 1.36, "lengths_Å": {"Si85–F142": 1.93, "F144–H143": 1.18, "N79–H145": 1.03, "F142–H143": 1.14, "F144–H145": 2.41, "Si85–N79": 2.03}, "angles_deg": {"H143–F142–Si85": 77, "N79–Si85–F142": 157, "F142–H143–F144": 140, "H145–F144–H143": 134, "F144–H145–N79": 101, "Si85–N79–H145": 93}, "imaginary_wavenumber_per_cm": 471, "stiff_vibrations_per_cm": [1817, 3268, 3494], "bonded_neighbours_Å": {"N79": "H145 1.03, Si67 1.82, Si43 1.85, Si85 2.03", "Si85": "N99 1.75, N94 1.75, N79 2.03, F142 1.93, F144 1.96, Cl133 2.22", "F142": "H143 1.14, Si85 1.93", "H143": "F142 1.14, F144 1.18", "F144": "H143 1.18, Si85 1.96", "H145": "N79 1.03"}, "bader_charges_e": {"N79": -1.99, "Si85": 3.07, "F142": -0.81, "H143": 0.73, "F144": -0.82, "H145": 0.45}, "gap_eV": {"r²SCAN+rVV10": 4.47, "HSE06-D3(BJ)": 4.86}, "dipole_e_Å": -1.33}, {"state": "the path's end", "is": "a minimum", "energy_eV": -0.01, "lengths_Å": {"Si85–F142": 1.61, "F144–H143": 0.93, "N79–H145": 1.02, "F142–H143": 1.82, "F144–H145": 5.44, "Si85–N79": 3.06}, "stiff_vibrations_per_cm": [1352, 3246, 3374, 3884], "bonded_neighbours_Å": {"N79": "H145 1.02, Si43 1.70, Si67 1.70", "Si85": "F142 1.61, N94 1.69, N99 1.70, Cl133 2.06", "F142": "Si85 1.61", "H143": "F144 0.93", "F144": "H143 0.93", "H145": "N79 1.02"}, "bader_charges_e": {"N79": -2.04, "Si85": 3.09, "F142": -0.85, "H143": 0.76, "F144": -0.78, "H145": 0.48}, "gap_eV": {"r²SCAN+rVV10": 4.58, "HSE06-D3(BJ)": 5.0}, "dipole_e_Å": -1.43}, {"state": "the surface after the step", "is": "a minimum", "lengths_Å": {"Si85–F142": 1.59, "N79–H145": 1.02, "Si85–N79": 3.09}, "stiff_vibrations_per_cm": [1347, 3262, 3368], "bonded_neighbours_Å": {"N79": "H145 1.02, Si43 1.70, Si67 1.70", "Si85": "F142 1.59, N94 1.69, N99 1.71, Cl133 2.06", "F142": "Si85 1.59", "H145": "N79 1.02"}, "bader_charges_e": {"N79": -2.04, "Si85": 3.09, "F142": -0.85, "H145": 0.48}, "gap_eV": {"r²SCAN+rVV10": 4.59, "HSE06-D3(BJ)": 4.97}, "band_edges_from_the_vacuum_eV": {"r²SCAN+rVV10": {"highest_filled": -6.52, "lowest_empty": -1.93}, "HSE06-D3(BJ)": {"highest_filled": -7.16, "lowest_empty": -2.19}}, "dipole_e_Å": -1.16}, {"state": "the leaving gas", "is": "a molecule of HF", "lengths_Å": {"F144–H143": 0.92}, "stiff_vibrations_per_cm": [4050], "bonded_neighbours_Å": {"H143": "F144 0.92", "F144": "H143 0.92"}, "bader_charges_e": {"H143": 0.76, "F144": -0.76}, "homo_lumo_gap_eV": {"r²SCAN+rVV10": 9.72, "HSE06-D3(BJ)": 10.73}}]}, "structures": {"about": "Positions in Å of the reacting groups and the atoms that hold them, with the vacuum along +z. The minima and saddles are r²SCAN+rVV10's. The slab is periodic in its plane, so two bonded atoms may be printed a cell apart.", "the path's start": "Si43 1.49 2.24 10.08; Si67 2.76 -0.30 11.56; N79 1.77 1.25 11.59; Si85 1.35 2.09 13.28; N94 2.15 3.66 13.05; N99 -0.22 2.77 12.95; Cl133 2.59 1.66 15.08; F142 -0.02 2.39 16.54; H143 0.82 2.07 16.30; F144 0.62 0.66 13.74; H145 0.88 0.71 11.58", "the saddle": "Si43 1.49 2.23 10.10; Si67 2.73 -0.29 11.58; N79 1.76 1.25 11.66; Si85 1.41 2.15 13.44; N94 2.19 3.70 13.16; N99 -0.17 2.64 12.89; Cl133 2.98 1.21 14.69; F142 0.65 2.36 15.20; H143 0.37 1.28 14.93; F144 0.50 0.52 14.04; H145 0.85 0.75 11.67", "the path's end": "Si43 1.51 2.21 10.10; Si67 2.70 -0.25 11.52; N79 1.94 1.27 11.45; Si85 1.14 2.69 14.04; N94 2.06 3.91 13.33; N99 -0.18 2.28 13.05; Cl133 2.32 1.24 14.90; F142 0.40 3.07 15.43; H143 0.05 1.93 16.80; F144 -0.23 1.24 17.36; H145 1.15 1.23 12.10"}, "notes_on_the_results": {"doubts": ["The crystal's own narrow channels run straight through the slab, to its held back. Its lowest empty level lies at its back.", "The path's start lies 1.32 eV above the adsorbed complex. No path up to it was converged, so a higher saddle may lie there.", "At the path's start F144–H145 parted already. No saddle was located for that, and one may lie higher."]}, "run_times": ["search for the lowest product with the learned potential PET-MAD and D3(BJ), 2 runs (143 to 145 atoms): 436 to 612 s each on 16 vCPUs (AMD EPYC).", "search for the step's paths with the learned potential PET-MAD and D3(BJ) (145 atoms): 12,084 s on 16 vCPUs (AMD EPYC).", "starts for a second search with the learned potential PET-MAD and D3(BJ) (145 atoms): 519 s on 8 vCPUs (AMD EPYC).", "searches for saddles and their ends with a learned potential, and not DFT (145 atoms): 219 s on one shared H100.", "single points on a second search's paths with the learned potential PET-MAD and D3(BJ) (145 atoms): 172 s on 4 vCPUs (AMD EPYC).", "first guesses at the step's saddles with the learned potential PET-MAD and D3(BJ) (143 atoms): 338 s on 16 vCPUs (AMD EPYC).", "relaxations with a learned potential, and not DFT (143 atoms): 46 s on one shared H100.", "checks of the proposed structures with the learned potential PET-MAD and D3(BJ) (143 atoms): 31 s on 8 vCPUs (AMD EPYC).", "search for adsorbed complexes with the learned potential PET-MAD and D3(BJ), 2 runs (145 atoms): 609 to 936 s each on 16 vCPUs (AMD EPYC, Intel Xeon).", "single points of a molecule or a capped cluster in HSE06-D3(BJ), ωB97M-V, r²SCAN+rVV10, in a triple-zeta basis, in PySCF, 7 runs (2 to 21 atoms): 10 to 246 s each on 8 vCPUs (AMD EPYC).", "CCSD(T) of a molecule or a capped cluster in a triple-zeta basis, with MP2 in a quadruple-zeta one, in PySCF, 5 runs (17 to 21 atoms): 176 to 980 s each on 16 vCPUs (AMD EPYC, Intel Xeon).", "CCSD(T) of a molecule or a capped cluster in a triple-zeta basis, with MP2 in a quadruple-zeta one, in PySCF, 2 runs (2 atoms): 8 to 10 s each on 8 vCPUs (AMD EPYC)."]}